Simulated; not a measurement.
{"formula": "Ba2CaIn2As4", "space_group": "C2/m", "property": "effective masses", "method": {"name": "r²SCAN+rVV10 without spin–orbit coupling or phonons, as the bare bands' conductivity masses, averaged over each edge's carriers at 300 K", "program": "The DFT code and BoltzTraP2 26.3.1", "known_error": "In our tests against HSE06 with spin–orbit coupling, r²SCAN's mean masses were 8% off for the electrons of 12 semiconductors and 13% off for the holes of nine, which were mostly too light."}, "notes": ["A carrier's mass is the harmonic mean over directions.", "The distance to the next band is the least at one k-point, among the states within 0.1 eV of the edge.", "Coordinates of k are in the reciprocal axes of the conventional cell."], "caution": "The crystal's structure or ground state is in some doubt; see the notes after the results.", "structure": {"cell": {"a": 16.334, "b": 4.285, "c": 7.789, "beta": 108.65}, "sites": [["Ba", "4i", 0.1224, 0, 0.5502], ["Ca", "2a", 0, 0, 0], ["In", "4i", 0.3339, 0, 0.0109], ["As", "4i", 0.2136, 0, 0.2073], ["As", "4i", 0.4827, 0, 0.2579]], "relaxed_in": "r²SCAN+rVV10", "starting_structure": "a calculated one from the Alexandria database"}, "values": {"electron_mass_mₑ": 0.28, "electron_masses_by_direction_mₑ": {"along b": 0.14, "at 25° from the normal to the ab plane": 0.32, "at 3° from [10−1]": 1.5}, "electron_density_of_states_mass_mₑ": 0.4, "effective_density_of_conduction_states_at_300_K_per_cm3": 6.3e+18, "conduction_bottom_at": "zone-boundary point k = (1, 0, −0.5)", "distance_to_the_next_conduction_band_eV": 0.58, "hole_mass_mₑ": 0.69, "hole_masses_by_direction_mₑ": {"along c": 0.27, "normal to the bc plane": 3.1, "along b": 3.1}, "hole_density_of_states_mass_mₑ": 1.9, "effective_density_of_valence_states_at_300_K_per_cm3": 6.4e+19, "valence_top_at": "near k = (0.93, 0.09, 0)", "distance_to_the_next_valence_band_eV": 0.32}, "ground_state": {"method": "r²SCAN+rVV10", "program": "dft", "energy_above_hull_meV_per_atom": 8, "magnetic_order": "none"}, "notes_on_the_results": {"notes": ["The remaining notes are on the crystal's structure and ground state.", "In r²SCAN+rVV10, a gap as narrow as this crystal's is often half the real one, or less."]}, "run_times": {"this_property": ["r²SCAN+rVV10 single point with band energies, 6 runs (9 atoms, 96 k-points): from 10 s (bands at 129 k-points) to 21 s (bands at 279 k-points) on 16 vCPUs (AMD EPYC), summing to 96 s.", "r²SCAN+rVV10 single point with band energies (9 atoms, 96 k-points, bands at 1 k-point): 12 s on 4 vCPUs (AMD EPYC).", "BoltzTraP2, band interpolation and Boltzmann transport (9 atoms, 4 bands, 692 irreducible k-points): 29 s on 4 vCPUs (AMD EPYC).", "Together these used 28 vCPU-minutes."]}}